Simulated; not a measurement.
{"formula": "Bi2SeSI2", "space_group": "Pm", "property": "band gap", "method": {"name": "HSE06, without phonons or spin–orbit coupling, but for the values that name the coupling", "program": "dft", "known_error": "In our tests on 56 compounds of Tl, Pb or Bi, HSE06 without spin–orbit coupling missed the measured gap by 0.5 eV on average, and was usually too wide."}, "notes": ["HSE06's band edges were sought on its k-mesh, at points where the ground state's bands lie at or near their edges, and where its own levels pointed to a narrower gap. So a place that symmetry doesn't fix is usually taken from those bands, and is only rough.", "The change that spin–orbit coupling makes to the gap is from HSE06 made self-consistent with it.", "The gap with the coupling is the one to compare with measurement.", "In our tests on 16 gaps under 4 eV, HSE06 with the coupling was 0.2 eV narrower than measured on average, and it can be 1 eV narrower in an ionic crystal.", "Coordinates of k are in the reciprocal axes of the conventional cell."], "values": {"band_gap_eV": 1.99, "gap_type": "indirect", "valence_top_at": "near k = (0, 0.1, 0.46)", "conduction_bottom_at": "zone-boundary point k = (0.5, 0, 0)", "least_direct_gap_eV": 2.24, "least_direct_gap_at": "zone-boundary point k = (0.5, 0, 0)", "band_gap_with_spin_orbit_eV": 1.12, "least_direct_gap_with_spin_orbit_eV": 1.29}, "structure": {"cell": {"a": 6.788, "b": 4.186, "c": 7.468, "beta": 92.93}, "sites": [["Bi", "1a", 0, 0, 0], ["Bi", "1b", 0.0352, 0.5, 0.4392], ["Se", "1a", 0.2659, 0, 0.2984], ["S", "1b", 0.7983, 0.5, 0.1418], ["I", "1a", 0.7343, 0, 0.6118], ["I", "1b", 0.2989, 0.5, 0.8273]], "relaxed_in": "r²SCAN+rVV10", "starting_structure": "a calculated one from the Open Quantum Materials Database"}, "ground_state": {"method": "r²SCAN+rVV10", "program": "dft", "energy_above_hull_meV_per_atom": 22, "band_gap_eV": 1.67, "band_gap_with_spin_orbit_eV": 0.87, "magnetic_order": "none"}, "run_times": {"this_property": ["HSE06 single point with band energies, 2 runs (6 atoms, bands at 4 k-points): 12 s (18 k-points) and 19 s (48 k-points) on 16 vCPUs (AMD EPYC).", "HSE06+SOC single point with band energies (6 atoms, 18 k-points, bands at 4 k-points): 92 s on 16 vCPUs (AMD EPYC).", "Together these used 33 vCPU-minutes."]}}